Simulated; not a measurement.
{"formula": "Y3Ni2Ru", "space_group": "P4/mmm", "property": "Mössbauer parameters", "of": {"nucleus": "99Ru"}, "method": {"name": "r²SCAN", "program": "dft", "known_error": "In our tests its isomer shifts missed 11 measured ones by 0.06 mm/s on average, of a range of 1.9."}, "notes": ["The parameters are for atoms at rest. Velocities are for the γ ray of 89.4 keV. The coupling is eQVzz, for the excited level's tabulated quadrupole moment Q of +231 mb (Stone, IAEA, INDC(NDS)-0833, 2021).", "The isomer shift is against Ru metal, from the density at the nucleus by a straight line that is fitted to the measured shifts of 11 sites. Four of those are complex ions, which we calculated in salts of our own choice. We haven't compared this nucleus's calculated couplings with measured ones."], "values": {"sites": {"Ru": {"isomer_shift_mm_per_s": -0.1, "quadrupole_coupling_mm_per_s": 0.29, "Vzz_1e21_V_per_m2": 3.7, "asymmetry": 0, "Vzz_axis": "along c"}}}, "structure": {"cell": {"a": 3.377, "c": 10.133}, "sites": [["Y", "1a", 0, 0, 0], ["Y", "2g", 0, 0, 0.3343], ["Ni", "2h", 0.5, 0.5, 0.1638], ["Ru", "1d", 0.5, 0.5, 0.5]], "relaxed_in": "r²SCAN", "starting_structure": "a calculated one from the Alexandria database"}, "ground_state": {"method": "r²SCAN", "program": "dft", "energy_above_hull_meV_per_atom": 21, "magnetic_order": "none"}, "notes_on_the_results": {"notes": ["By Löwdin's projections, Ru's d orbitals hold 7.56 electrons, and dxy + dx²−y² − (dxz + dyz)/2 − dz² is −0.07, with z along the axis of Vzz. These counts move charge from anions to cations, so they compare only between sites with like neighbours, and to about 0.03 electron. A positive imbalance makes Vzz more positive, but uneven p orbitals, which aren't counted, often outweigh it."]}, "run_times": {"this_property": ["r²SCAN single point with electric field gradients (6 atoms, 3,380 k-points): 10 s on 16 vCPUs (AMD EPYC).", "r²SCAN single point with electric field gradients (6 atoms, 1,568 k-points): 22 s on 4 vCPUs (AMD EPYC).", "r²SCAN single point (6 atoms, 768 k-points): 17 s on 4 vCPUs (AMD EPYC).", "Together these used 5.3 vCPU-minutes."]}}